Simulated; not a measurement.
{"formula": "Ba4ZnTiTa2O12", "space_group": "I4_1/amd", "property": "spin–orbit splittings at the band edges", "method": {"name": "r²SCAN with spin–orbit coupling", "program": "dft", "known_error": "In our tests on 11 semiconductors with no atom heavier than tellurium, r²SCAN's split-off energies were typically 5% under the measured ones (in Carrier and Wei, arXiv:cond-mat/0403409), while its gaps are usually too narrow, and its spin splittings have had only one test against measurement (Sakano et al., arXiv:1205.3005)."}, "notes": ["The bands, and so the gap, were made self-consistent with spin–orbit coupling, with no atom moved.", "The crystal has an inversion, which with time reversal keeps every level twofold, so no band's spins are split.", "Coordinates of k are in the reciprocal axes of the conventional cell.", "The remaining notes are on the crystal's structure and ground state.", "The gap in r²SCAN is typically 20 to 30% too narrow, by our tests."], "caution": "The crystal's structure or ground state is in some doubt; see the notes after the results.", "structure": {"origin_choice": 2, "cell": {"a": 8.112, "c": 16.376}, "sites": [["Ba", "16f", 0.2432, 0, 0], ["Zn", "4a", 0, 0.75, 0.125], ["Ti", "4b", 0, 0.25, 0.375], ["Ta", "8e", 0, 0.25, 0.1264], ["O", "8e", 0, 0.25, 0.0091], ["O", "8e", 0, 0.25, 0.2548], ["O", "16h", 0, 0.0021, 0.3783], ["O", "16h", 0, 0.0091, 0.1298]], "relaxed_in": "r²SCAN", "starting_structure": "a calculated one from the Alexandria database"}, "values": {"r²SCAN_gap_without_the_coupling_eV": 2.55, "r²SCAN_gap_with_the_coupling_eV": 2.52, "valence_top_at": "near k = (0.5, 0.5, 0.33)", "conduction_bottom_at": "Γ", "valence_spin_splitting_meV": 0, "valence_spin_splitting_coefficient_α_eV_Å": 0, "conduction_spin_splitting_meV": 0, "conduction_spin_splitting_coefficient_α_eV_Å": 0}, "ground_state": {"method": "r²SCAN", "program": "dft", "energy_above_hull_meV_per_atom": 8, "magnetic_order": "none"}, "notes_on_the_results": {"notes": ["Without the coupling, neither edge is a threefold level that lies clear of the other bands, so no split-off energy is given.", "The remaining notes are on the crystal's structure and ground state.", "Learned potentials relaxed some other structures of this formula and put them higher, and DFT didn't calculate them, so one may still be lower."]}, "run_times": {"this_property": ["r²SCAN+SOC single point with band energies (40 atoms, 16 k-points, with a search for the band edges over many further k-points): 79 s on 16 vCPUs (AMD EPYC)."]}}